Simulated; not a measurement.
{"formula": "ZnIn2TeSe3", "space_group": "P1", "property": "dielectric response", "method": {"name": "r²SCAN perturbation theory for the field, and r²SCAN+rVV10 finite displacements for the vibrations, at 0 K", "program": "dft", "known_error": "In our tests against measurements, in r²SCAN, electronic permittivities of main-group and closed-shell compounds were typically 4% too high (65 crystals), and static ones under 20 were 4% off (85, mostly measured at room temperature)."}, "notes": ["In our tests on crystals that have gaps under 1.5 eV and no Pb or Bi, the electronic permittivity was up to 40% off.", "The indices and the reflectance, at normal incidence, hold well below the gap and above the vibrations, and the polarisability is by Clausius and Mossotti's relation. A single permittivity is a mean over directions, and the single index and the reflectance follow from the mean electronic permittivity. The principal indices are listed lowest first, and the birefringence is their spread.", "Tensors have x along a and y in the plane of a and b, and a Born tensor is that of the atom at its site's listed position, with a row for each direction of the field. An element's sites are numbered in the structure's order.", "The listed frequencies are harmonic, at Γ and transverse, with each degenerate set given once. Stability away from Γ wasn't calculated.", "The static permittivity is for a cell that keeps its shape, so it leaves out any part from a piezoelectric strain.", "The values leave out spin–orbit coupling.", "The remaining notes are on the crystal's structure and ground state.", "The gap in r²SCAN+rVV10 is typically 20 to 30% too narrow, by our tests."], "caution": "Some of these results are doubtful; see the notes after them.", "structure": {"cell": {"a": 5.817, "b": 5.836, "c": 7.105, "alpha": 113.3, "beta": 113.18, "gamma": 90.82}, "sites": [["Zn", "1a", 0, 0, 0], ["In", "1a", 0.2588, 0.7745, 0.5139], ["In", "1a", 0.4881, 0.5154, 0.0026], ["Te", "1a", 0.8619, 0.3536, 0.2822], ["Se", "1a", 0.0892, 0.1414, 0.7466], ["Se", "1a", 0.385, 0.9214, 0.26], ["Se", "1a", 0.6464, 0.6243, 0.7455]], "relaxed_in": "r²SCAN+rVV10", "starting_structure": "a calculated one from the Open Quantum Materials Database"}, "values": {"static_permittivity": 10.7, "electronic_permittivity": 7.39, "ionic_permittivity": 3.28, "refractive_index": 2.72, "principal_refractive_indices": [2.69, 2.696, 2.77], "birefringence": 0.08, "reflectance_below_the_gap": 0.214, "electronic_polarisability_Å3_per_formula_unit": 32.4, "static_permittivity_tensor": [[10.4, 0.1, 0.1], [0.1, 10.5, 0], [0.1, 0, 11.1]], "electronic_permittivity_tensor": [[7.4, 0.17, -0.12], [0.17, 7.41, -0.12], [-0.12, -0.12, 7.36]], "born_charges_e": [{"site": "Zn", "mean": 2.09, "tensor": [[2.18, 0.43, 0], [-0.42, 2.12, -0.01], [-0.06, 0.05, 1.96]]}, {"site": "In1", "mean": 2.8, "tensor": [[2.58, 0.22, -0.02], [-0.19, 2.61, 0], [0.05, 0.02, 3.23]]}, {"site": "In2", "mean": 2.8, "tensor": [[2.8, -0.62, 0.02], [0.58, 2.92, -0.01], [0.09, -0.04, 2.68]]}, {"site": "Te", "mean": -1.51, "tensor": [[-1.57, 0.46, -0.42], [0.5, -1.39, -0.45], [-0.32, -0.36, -1.56]]}, {"site": "Se1", "mean": -2.06, "tensor": [[-1.91, -0.48, 0.24], [-0.42, -2.13, -0.4], [0.33, -0.41, -2.13]]}, {"site": "Se2", "mean": -2.1, "tensor": [[-2.16, 0.41, 0.65], [0.42, -2.04, 0.52], [0.35, 0.26, -2.1]]}, {"site": "Se3", "mean": -2.03, "tensor": [[-1.93, -0.43, -0.48], [-0.46, -2.08, 0.36], [-0.45, 0.48, -2.07]]}], "infrared_active_frequencies_cm-1": [60, 64, 71, 76, 84, 95, 126, 158, 166, 175, 182, 187, 190, 195, 201, 205, 206, 212], "permittivity_that_each_adds": [0.05, 0.08, 0.08, 0.01, 0.06, 0.4, 0.01, 0.15, 0.11, 0.14, 0.29, 0.19, 0.49, 0.47, 0.21, 0.18, 0.32, 0.04], "other_optical_frequencies_cm-1": [], "highest_polar_longitudinal_frequency_cm-1": 231}, "ground_state": {"method": "r²SCAN+rVV10", "program": "dft", "energy_above_hull_meV_per_atom": 9, "magnetic_order": "none"}, "notes_on_the_results": {"notes": ["The least direct gap is only 1.24 eV in r²SCAN+rVV10, whose gaps are usually too narrow, so the electronic permittivity and the figures that grow with it may be too large. In our tests r²SCAN's ε∞ was 7% above measurement in GaAs, but 29% in Cu₂O, whose band edge has d states.", "Of the 3.28 that the ions add to the mean permittivity, 0.49 comes from the vibration at 190 cm⁻¹ (kinetic energy 65% Se and 24% In), 0.47 from that at 195 cm⁻¹ (52% Se and 44% In) and 0.40 from that at 95 cm⁻¹ (47% In and 43% Se). The polar vibrations' mean frequency, weighted by what each adds and taken over inverse squares, is 141 cm⁻¹. That leaves out those under 64 cm⁻¹, which together add only 0.05.", "The lowest optical vibration's kinetic energy is 40% In, 27% Se, 23% Te and 10% Zn, and the highest one's 65% Se, 18% In and 15% Zn."]}, "run_times": {"this_property": ["r²SCAN+rVV10 finite-difference Γ-point phonons with their ground state (7 atoms, 150 k-points): 2.3 min on 16 vCPUs (AMD EPYC).", "r²SCAN DFPT permittivity and Born charges with their ground state (7 atoms, 150 k-points, 648-point k-mesh for the density and further k-points of its own for the field's response): 4.0 min on 16 vCPUs (AMD EPYC).", "Together these used 1.7 vCPU-hours."]}}